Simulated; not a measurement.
{"film": "Ni2Si", "face": "δ-Ni₂Si(100)", "precursor": "NiCp(NO)", "co_reactants": ["SiH3N(CH3)2"], "abbreviations": {"CpH": "cyclopentadiene, C5H6", "Cp": "cyclopentadienyl, C5H5"}, "about": "A calculated cycle of thermal atomic layer deposition (ALD), in growth on one face of the film itself, so it says nothing of nucleation on another material. Its values are calculated, and use a measurement only where they say so. The precursor and the process may never have been tried, and volatility wasn't calculated. * marks an adsorbed species, (g) a gas and (s) a solid. Formulas show which atoms are joined, and no multiple bonds.", "caveat": "In rev-vdW-DF2's tests of this slab with Cl, CO and an adatom, a finer k-mesh than the energies' moved an energy of adsorption by up to 0.007 eV (0.5%), a wider cell (where the site was the same) by 0.009 eV (0.7%), and more held layers by 0.07 eV (5.0%), where the percentages are of those energies' mean size. The film is taken to be this form of the crystal, though it may grow in another, or be amorphous.", "series": ["Thermal ALD on δ-Ni₂Si(100) with SiH3N(CH3)2, in which the metal's precursor changes", "Thermal ALD on δ-Ni₂Si(100) from NiCp(NO), in which the co-reactant changes", "Thermal ALD from NiCp(NO) and SiH3N(CH3)2, in which the film or its face changes"], "conditions": "NiCp(NO) at 10 Pa for 2 s, then SiH3N(CH3)2 at 100 Pa for 10 s, each followed by 5 s in vacuum.", "method": {"slab": "The slab was cut from the crystal at rev-vdW-DF2's lattice (a = 5.016, b = 3.715, c = 7.040 Å), and is 6.9 Å thick, with its lowest 44% of atoms held and Ni outermost. In rev-vdW-DF2 it had the lowest surface energy, by only 1 to 3%, of 57 endings of 9 low-index faces that aren't polar, each in its smallest cell, at chemical potentials midway between those of the film's equilibria with its two neighbouring solids.", "dft": "Plane-wave PAW DFT in our DFT code. Each adsorbed fragment and each step was calculated alone on a slab about 11 to 14 Å wide. Learned potentials proposed poses and paths, and rev-vdW-DF2 gave the structures and the adsorbates' harmonic vibrations. r²SCAN+rVV10, optB88-vdW and RPBE are single points on those. optB88-vdW is close kin to rev-vdW-DF2, so their agreement shows little. RPBE has no dispersion, and can leave a molecule unbound on those structures, which acts as a false barrier to its landing, so its kinetics means little for bulky precursors.", "network": "The steps were listed by rule: the loss of each ligand, the scissions of small fragments, chosen transfers of H and of ligands, and the ways to volatile products. A step outside that list may be faster. A metal complex or silane that any of our cycles doses is taken only in the pose in which it lands, even where a step makes it on the face. Some have a form that is lower by 0.2 to about 2 eV, so such a step can be far too slow. A larger ligand breaks down only by the one or two routes that a rough search with the learned potential PET-MAD found easiest, and takes H in one order. That choice matters: for one Ru precursor, adding other cycles' carbon fragments cut the growth 7 to 600 times, and the precursor's own deposition thousands of times.", "rates": "Harmonic transition-state theory, on the adsorbates' own modes less a saddle's lowest, with those under 50 cm⁻¹ raised to that, and ideal gases with their full entropy. There's no tunnelling, and equivalent paths count once. Diffusion and a molecule's landing in its adsorbed state are assumed to have no barrier. An atom joins or leaves a solid, with no barrier, as a bare adatom. On a flat face a lone one usually lies well above the solid, so the last ligand may leave more easily at a real step or island. A metal atom can also do so with one of the face's O, as at a kink, and in a further run with one halogen. Either can give etching, which may or may not be real. Where DFT's layers of a compound film's own elements, or of Al or Zn, gather into islands, atoms also pass straight between those and the solids, which can speed etching as well as growth, though a step's values are a lone adatom's. Other atoms first have to leave theirs.", "simulation": "Our own mean-field rate equations, with 15 sites a nm² and nothing fitted to measurements, ran from the clean face for up to 100 cycles. Residues can go on building up for thousands, so even a growth that isn't marked as still changing may later fall, or stop. By-products never return, one with a metal, Si or B but no C or H leaves no faster than its vapour pressure in that functional allows (where it isn't also a reactant, and the calculated solids and 100 Pa of O2 can make it up; RPBE's is often many powers of ten above the others', and can give false etching), and the face keeps its structure. In a cycle, residues stay on top and block the face, and a solid that their chemical potentials favour is only noted. The precursor was also run by itself, on the steps that all its cycles on this face share, and once more with its metal's carbides, nitrides, oxides and phosphides free to grow and one atomic layer of the film within reach. Any carbon of its own can also become graphite, with no barrier, in a third such run, and in no other. In those three its own O, and its N except on a nitride, are crowded as its other fragments are. No other solid has a surface of its own, so the model can miss the growth of an oxide that ends a real window. The cycles ended sooner only where they repeated exactly, or were very slow to integrate. Any others are marked as still changing if their deposit varied by over 5% plus 0.005 atoms a nm² in the last 30, unless they swing. A swing's mean can depend on the time steps. The metal and each calculated compound of the film's two elements can grow, with no barrier to nucleation or to mixing, though a bare metal atom reaches a compound only through its pure solid, and one atomic layer of the earlier film can react in each cycle, or in the whole of a reactant's run by itself. Many windows rest on that depth. Si or B that nothing takes up stays adsorbed, so its dose limits itself by assumption. Bare foreign adatoms that are under 1e-20 a site name no solid, unless the face also holds islands of them, or bare carbon chains.", "crowding": "A fragment's binding weakens as in DFT's layers of it, or of one with the same two or more atoms other than H, and steeply beyond the densest, which a small cell can make too sharp for a large ligand. Any other, and NH3, is raised by the layer's spreading pressure times its van der Waals footprint, and if it's volatile by at most its binding. Any attraction in DFT's layers is left out, unless single atoms gather into islands. A gas with a calculated vapour pressure counts as volatile above 1e-4 Pa, a sharp switch that can itself start or stop the growth. Only this cycle's own layers lend their curves, so another cycle on this face may crowd the same fragment differently. A molecule that may lie on top of the layer takes almost no room, so one that evaporates slowly can pile up past a layer. A metal complex's saddle is raised as its reactants are, and any other by the mean of its two sides. There are no hydrogen bonds between unlike species, so NH3 and H2O are hindered too much. In 5678 of our rev-vdW-DF2 calculations of a fragment or a saddle in a layer of another, made after this rule was chosen, the mean rise was 0.52 eV, and 0.80 eV by this rule, whose mean error was 0.50 eV (77% of the rises' mean size). 40% of those layers were of O, CO, Cl or F, and 75% on pure metals. A full layer can jam, since a step's products need their whole size in it, which can give a false lack of growth. Growth can be very sensitive to those sizes: making one residue 7% smaller cut one cycle's a hundredfold, and giving fragments that differ only in H their own sizes, in place of one, moved some onsets by over 200 K, in several functionals alike. The model also assumes that H crowds only H, that bare metal atoms crowd only each other, that a co-reactant's own O, N, halogen, Si, B, Al or Zn species crowd only each other (but for O beside a halide or oxide precursor), and that all the rest crowd each other. In DFT's layers those groups do crowd each other. The assumption stands in for a real layer's defects and for reactions on top of it, so the groups' amounts can add up to more than a real face holds. One further run has a single group. Where a layer was calculated in two cells, and its lone fragment binds more strongly in the wider one than in the narrower, that gain counts as part of the crowding here, also for the fragments that take its curve, and so isn't in the printed steps."}, "checks_against_measurements": ["This model missed our pass mark against published processes (70% of each outcome right, and temperatures within 50 K, better than guessing their median and 75% in order). So did an earlier version, whose cases guided its changes. It ran at its own doses, on flat faces, and is fitted to no case, but wasn't built blind to any. Growth counted, self-limited or not, at any temperature that the paper tried, unless one foreign solid stayed favoured. The figures are rev-vdW-DF2's. Its new cases are too few for a pass. Of 6 processes that grew the metal, it grew it in 3, but all of those are just old cases with one more dose. In 6 that grew an oxide or a nitride, it grew no metal, but nothing else either. For 7 precursors, its temperatures of decomposition were a mean 219 K from the published ones (42% of the absolute temperature; +162 K with its sign), or 120 K (23%; +40 K) if their carbon can become graphite, against 85 K for guessing their median. Many of the published ones are only upper bounds, and one is disputed. On the old cases, which are no test of the changes, it grew the metal in 19 of the 24 that did (RPBE in 4, and rev-vdW-DF2 in 2 if every adsorbate crowds every other), and wrongly in 3 of the 11 that didn't. It was off by 78 K (16%; +58 K) in 18 lowest reported temperatures of growth, against 47 K for guessing, and by 267 K (50%; +255 K) in 8 of decomposition, or 126 K (24%; +37 K) with graphite, against 86 K. Temperatures outside 50 to 650 °C count as those ends, and without graphite 9 of the 15 precursors didn't decompose below 650 °C. Most of the processes that grew the metal burn the ligands of Ru, Rh or Ir, and none confirms the model's growth from a chloride, or of a silicide or an aluminide.", "Against the tabulated enthalpies of 26 whole reactions of 12 precursors (halides, carbonyls and RuO₄), for each molecule of precursor, the mean absolute error was 1.57 eV (47% of the mean size) in rev-vdW-DF2, 1.59 (47%) in r²SCAN+rVV10, 1.94 (57%) in optB88-vdW and 1.76 (52%) in RPBE. Every one was too far uphill in every method, so the methods' spread doesn't show this error. VASP repeated three of them in all but RPBE, and was a further 0.05 to 0.36 eV uphill (2% to 13% of the error). In rev-vdW-DF2, 93 differences between them of over 0.3 eV (5.1 on average) were 15% off, and 95% had the right sign. So rev-vdW-DF2 missed our pass mark (0.5 eV and 15%). For 3 that burn two precursors' ligands, the mean absolute error was 5.53 eV (8.9% of the mean size) in rev-vdW-DF2, 4.46 (7.1%) in r²SCAN+rVV10, 5.67 (9.1%) in optB88-vdW and 4.88 (7.8%) in RPBE. So rev-vdW-DF2 missed our pass mark (the same).", "Against 15 barriers of small molecules on Ru, Rh, Ir and NiAl, derived from measurements (three are those of functionals that match molecular beams, one of them RPBE), the mean absolute error was 0.41 eV (46% of the mean size) in rev-vdW-DF2, 0.50 (55%) in r²SCAN+rVV10, 0.35 (39%) in optB88-vdW and 0.16 (18%) in RPBE. On average rev-vdW-DF2 put the 7 from the gas 0.56 eV (77%) too low, the 5 splittings on the surface 0.29 eV (31%) too low and the 3 recombinations 0.28 eV (22%) too high. In rev-vdW-DF2, 29 differences between them of over 0.2 eV (0.87 on average) were 58% off, and 86% had the right sign. So rev-vdW-DF2 missed our pass mark (0.2 eV and 25%, with differences under 50% off and 85% right in sign). RPBE met it. Trends between faces are barely tested. No measured case had a halogen, a precursor or a large ligand, or was on Mo or a silicide.", "Against 9 binding energies of H, O and small molecules on Ru, Rh and Ir, derived from measurements, the mean absolute error was 0.33 eV (29% of the mean size) in rev-vdW-DF2, 0.49 (43%) in r²SCAN+rVV10, 0.33 (29%) in optB88-vdW and 0.29 (25%) in RPBE. In rev-vdW-DF2, all of them were too strong. RPBE's error is mostly that of NH₃ and two alkanes, which it binds too weakly or not at all. In rev-vdW-DF2, 7 differences between them of over 0.2 eV (0.61 on average) were 25% off, and 100% had the right sign. So rev-vdW-DF2 missed our pass mark (0.2 eV and 25%, with differences under 50% off and 85% right in sign). Trends between faces are barely tested. No measured case had a halogen, a precursor or a large ligand, or was on Mo or a compound."], "this_network": {"fragments": 97, "steps": {"with a saddle": 149, "with no saddle on their lowest proposed path": 1}, "layers": 22}, "how_steps_are_given": "Each functional's list is the reaction energy and the barrier (electronic, in eV), and log10 of the rate constant per second at 200, 300 and 400 °C. All are for the bare face, and count from reactants that lie apart, so crowding changes them. A rate is the constant times each reactant's coverage, and a landing's is for one site at its dose's pressure. The bonds and the prefactor are rev-vdW-DF2's, and the prefactor goes with the electronic barrier at 300 °C. The lists of fastest steps rank only scissions, chosen transfers and desorption, and not additions or most other reverse steps, which may be faster.", "cycle": {"simulation": "rev-vdW-DF2's at 175 °C", "outcome": "self-limited growth, off the film's composition, with solid C favoured", "its last cycle's balance for each Ni atom, to two figures, without traces but with side reactions, which an endless supply of gas can make huge": "NiCp(NO)(g) + 2 SiH3N(CH3)2(g) → NiSi2(s) + CpH(g) + 1.9 CH3NCH2(g) + 0.061 HCN(g) + 3.6 H2(g) + NO(g)", "route": "One closed route along that cycle's net flows, for one unit of NiSi2. Others run beside it, so its net reaction needn't be the balance.", "net": {"reaction": "NiCp(NO)(g) + 2 SiH3N(CH3)2(g) → NiSi2(s) + CpH(g) + 2 CH3NCH2(g) + 7/2 H2(g) + NO(g)", "electronic energy, and free energy at 200, 300 and 400 °C with each gas at 1 bar, in eV": {"rev-vdW-DF2": [2.56, -0.62, -1.19, -1.76], "r²SCAN+rVV10": [2.67, -0.51, -1.08, -1.65], "optB88-vdW": [2.77, -0.41, -0.97, -1.55], "RPBE": [2.42, -0.76, -1.33, -1.9]}, "agreement": "The functionals agree on the sign at 300 °C, where they differ by up to 0.36 eV, or 32% of its mean size.", "by_other_methods": {"about": "Enthalpy at 298 K, partly from measurement. The gases and the solid's free atoms are in each method, in Gaussians, with rev-vdW-DF2's vibrations. The atoms condense by their elements' measured enthalpies of sublimation (CRC Handbook, 2000), and a compound forms from its elements in rev-vdW-DF2. It has no spin–orbit coupling, whose lowering of a heavy atom would put deposition further downhill. No rate or simulation uses it. Against the tabulated enthalpies of 12 reductions of gaseous halides and oxides by H₂, the mean absolute error was 0.46 eV (20% of the mean size) in ωB97M-V, 0.55 (23%) in ωB97M(2) and 0.35 (15%) in CCSD(T). So ωB97M-V missed our pass mark (0.5 eV and 15%). On the 26 reactions by which the slabs' methods were checked, the mean absolute error was 0.72 eV (21% of the mean size) in ωB97M-V, 0.85 (25%) in ωB97M(2) and 0.32 (9.4%) in CCSD(T). On the 3 that burn ligands, the mean absolute error was 1.68 eV (2.7% of the mean size) in ωB97M-V, 1.68 (2.7%) in ωB97M(2) and 0.32 (2.1%) in CCSD(T) (on the 1 that gave a value). No scored case had Rh or Ir. The double hybrid ωB97M(2) can break down on Ni and Co complexes: it gives 4.0 eV for Ni(CO)4 → Ni + 4 CO, over twice CCSD(T)'s 1.9. No scored case had Co.", "enthalpy_at_25_°C_eV": {"CCSD(T)": 1.94, "ωB97M-V": 0.93, "ωB97M(2)": 2.68}}}, "doses": [{"dose": "NiCp(NO)", "sum": "NiCp(NO)(g) + 2 Si* → NiSi2(s) + 2/3 CpH(g) + 1/3 cyclo[CCCHCHCH]* + NO(g)", "steps": [{"step": "NiCp(NO)(g) → NiCp(NO)*", "rev-vdW-DF2": [-2.93, 0.0, 3.8, 3.8, 3.7], "r²SCAN+rVV10": [-3.27, 0.0, 3.8, 3.8, 3.7], "optB88-vdW": [-2.87, 0.0, 3.8, 3.8, 3.7], "RPBE": [-1.34, 0.0, 3.8, 3.8, 3.7]}, {"step": "NiCp(NO)* → Ni(Cp)* + NO*", "times": "1/3", "rev-vdW-DF2": [0.0, 0.61, 7.7, 8.8, 9.5], "r²SCAN+rVV10": [-0.01, 0.67, 7.0, 8.2, 9.1], "optB88-vdW": [0.02, 0.6, 7.7, 8.8, 9.6], "RPBE": [-0.16, 0.44, 9.4, 10.2, 10.8], "bonds_at_the_saddle": "Ni–N 3.31 Å", "log10_prefactor": 14.1}, {"step": "Ni(Cp)* → Ni* + (Cp)*", "times": "1/3", "rev-vdW-DF2": [0.34, 0.6, 6.6, 7.8, 8.6], "r²SCAN+rVV10": [0.47, 0.65, 6.0, 7.3, 8.2], "optB88-vdW": [0.32, 0.58, 6.8, 7.9, 8.7], "RPBE": [0.31, 0.54, 7.2, 8.2, 9.0], "bonds_at_the_saddle": "Ni–C 2.86 Å", "log10_prefactor": 13.0}, {"step": "(Cp)* → cyclo[CCHCHCHCH]* + H*", "times": "1/3", "rev-vdW-DF2": [0.65, 1.02, 2.5, 4.3, 5.6], "r²SCAN+rVV10": [0.5, 0.87, 4.2, 5.7, 6.7], "optB88-vdW": [0.74, 1.11, 1.6, 3.5, 4.9], "RPBE": [0.62, 1.07, 2.0, 3.9, 5.2], "bonds_at_the_saddle": "C–H 1.82 Å", "log10_prefactor": 13.3}, {"step": "cyclo[CCHCHCHCH]* → cyclo[CCCHCHCH]* + H*", "times": "1/3", "rev-vdW-DF2": [0.2, 0.76, 6.9, 8.1, 8.9], "r²SCAN+rVV10": [0.19, 0.83, 6.1, 7.4, 8.3], "optB88-vdW": [0.21, 0.79, 6.6, 7.8, 8.7], "RPBE": [0.29, 0.81, 6.4, 7.7, 8.5], "bonds_at_the_saddle": "C–H 1.85 Å", "log10_prefactor": 14.8}, {"step": "NiCp(NO)* + H* → Ni(NO)* + CpH*", "times": "2/3", "note": "Its top is the highest of several saddles.", "rev-vdW-DF2": [-0.12, 0.57, 6.6, 7.6, 8.4], "r²SCAN+rVV10": [-0.08, 0.57, 6.6, 7.6, 8.4], "optB88-vdW": [-0.18, 0.62, 6.1, 7.3, 8.1], "RPBE": [-0.39, 0.61, 6.2, 7.4, 8.1], "bonds_at_the_saddle": "Ni–C 2.02 Å, C–H 1.46 Å", "log10_prefactor": 12.7}, {"step": "CpH* → CpH(g)", "times": "2/3", "rev-vdW-DF2": [2.15, 2.15, -4.3, -0.4, 2.2], "r²SCAN+rVV10": [2.41, 2.41, -7.1, -2.7, 0.3], "optB88-vdW": [2.06, 2.06, -3.3, 0.3, 2.9], "RPBE": [0.99, 0.99, 8.1, 9.8, 10.9], "log10_prefactor": 18.5}, {"step": "Ni(NO)* → Ni* + NO*", "times": "2/3", "rev-vdW-DF2": [0.09, 0.39, 7.7, 8.4, 8.9], "r²SCAN+rVV10": [0.12, 0.4, 7.7, 8.4, 8.9], "optB88-vdW": [0.09, 0.37, 8.0, 8.7, 9.1], "RPBE": [0.08, 0.5, 6.5, 7.4, 8.1], "bonds_at_the_saddle": "Ni–O 2.51 Å", "log10_prefactor": 11.9}, {"step": "NO* → NO(g)", "rev-vdW-DF2": [2.17, 2.17, -6.6, -2.7, 0.0], "r²SCAN+rVV10": [2.19, 2.19, -6.8, -2.9, -0.2], "optB88-vdW": [2.08, 2.08, -5.6, -1.9, 0.7], "RPBE": [1.77, 1.77, -2.3, 0.8, 3.0], "log10_prefactor": 16.4}, {"step": "Ni* → Ni(s)", "reaction_energy_eV": {"rev-vdW-DF2": -0.06, "r²SCAN+rVV10": -0.2, "optB88-vdW": -0.02, "RPBE": 0.08}}, {"step": "1/2 Ni(s) + Si* → 1/2 NiSi2(s)", "times": "2", "reaction_energy_eV": {"rev-vdW-DF2": -0.05, "r²SCAN+rVV10": -0.16, "optB88-vdW": -0.03, "RPBE": 0.04}}]}, {"dose": "SiH3N(CH3)2", "sum": "2 SiH3N(CH3)2(g) + 1/3 cyclo[CCCHCHCH]* → 1/3 CpH(g) + 2 CH3NCH2(g) + 7/2 H2(g) + 2 Si*", "steps": [{"step": "SiH3N(CH3)2(g) → SiH3N(CH3)2*", "times": "2", "rev-vdW-DF2": [-2.26, 0.0, 5.0, 4.9, 4.9], "r²SCAN+rVV10": [-2.56, 0.0, 5.0, 4.9, 4.9], "optB88-vdW": [-2.16, 0.0, 5.0, 4.9, 4.9], "RPBE": [-1.14, 0.0, 5.0, 4.9, 4.9]}, {"step": "SiH3N(CH3)2* → SiH2N(CH3)2* + H*", "times": "2", "rev-vdW-DF2": [-0.45, 0.16, 12.8, 13.0, 13.1], "r²SCAN+rVV10": [-0.59, 0.13, 13.0, 13.1, 13.1], "optB88-vdW": [-0.29, 0.18, 12.6, 12.8, 13.0], "RPBE": [-0.5, 0.07, 13.0, 13.1, 13.1], "bonds_at_the_saddle": "Si–H 2.03 Å", "log10_prefactor": 14.4}, {"step": "SiH2N(CH3)2* → SiHN(CH3)2* + H*", "times": "2", "rev-vdW-DF2": [0.24, 0.25, 11.1, 11.5, 11.8], "r²SCAN+rVV10": [0.31, 0.31, 10.3, 11.0, 11.4], "optB88-vdW": [0.25, 0.27, 10.9, 11.4, 11.7], "RPBE": [0.19, 0.21, 11.6, 11.9, 12.2], "bonds_at_the_saddle": "Si–H 2.30 Å", "log10_prefactor": 13.8}, {"step": "SiHN(CH3)2* → SiN(CH3)2* + H*", "times": "2", "rev-vdW-DF2": [0.23, 0.27, 10.9, 11.4, 11.7], "r²SCAN+rVV10": [0.28, 0.32, 10.4, 11.0, 11.4], "optB88-vdW": [0.25, 0.3, 10.6, 11.1, 11.5], "RPBE": [0.18, 0.22, 11.4, 11.8, 12.1], "bonds_at_the_saddle": "Si–H 2.37 Å", "log10_prefactor": 13.8}, {"step": "SiN(CH3)2* → N(CH3)2* + Si*", "times": "2", "rev-vdW-DF2": [0.08, 0.84, 3.6, 5.1, 6.2], "r²SCAN+rVV10": [0.2, 0.92, 2.7, 4.3, 5.5], "optB88-vdW": [0.08, 0.84, 3.6, 5.1, 6.1], "RPBE": [0.29, 1.18, -0.1, 2.0, 3.6], "bonds_at_the_saddle": "N–Si 2.71 Å", "log10_prefactor": 12.5}, {"step": "N(CH3)2* → CH3NCH2* + H*", "times": "2", "rev-vdW-DF2": [0.38, 0.81, 6.6, 7.8, 8.7], "r²SCAN+rVV10": [0.4, 0.86, 6.0, 7.4, 8.3], "optB88-vdW": [0.43, 0.85, 6.1, 7.5, 8.4], "RPBE": [0.11, 0.67, 8.0, 9.0, 9.7], "bonds_at_the_saddle": "C–H 1.65 Å", "log10_prefactor": 14.9}, {"step": "cyclo[CCCHCHCH]* + H* → cyclo[CCHCHCHCH]*", "times": "1/3", "rev-vdW-DF2": [-0.2, 0.56, 7.6, 8.6, 9.4], "r²SCAN+rVV10": [-0.19, 0.64, 6.7, 7.9, 8.8], "optB88-vdW": [-0.21, 0.58, 7.4, 8.4, 9.2], "RPBE": [-0.29, 0.52, 8.0, 9.0, 9.7], "bonds_at_the_saddle": "C–H 1.85 Å", "log10_prefactor": 13.6}, {"step": "cyclo[CCHCHCHCH]* + H* → (Cp)*", "times": "1/3", "rev-vdW-DF2": [-0.65, 0.37, 9.1, 9.8, 10.3], "r²SCAN+rVV10": [-0.5, 0.36, 9.2, 9.9, 10.4], "optB88-vdW": [-0.74, 0.37, 9.2, 9.9, 10.4], "RPBE": [-0.62, 0.44, 8.4, 9.2, 9.8], "bonds_at_the_saddle": "C–H 1.82 Å", "log10_prefactor": 13.1}, {"step": "(Cp)* + H* → CpH*", "times": "1/3", "rev-vdW-DF2": [-0.37, 0.68, 5.1, 6.4, 7.3], "r²SCAN+rVV10": [-0.43, 0.64, 5.4, 6.7, 7.5], "optB88-vdW": [-0.43, 0.73, 4.6, 5.9, 6.9], "RPBE": [-0.46, 0.71, 4.7, 6.1, 7.0], "bonds_at_the_saddle": "C–H 1.59 Å", "log10_prefactor": 12.3}, {"step": "CpH* → CpH(g)", "times": "1/3", "values": "as above"}, {"step": "CH3NCH2* → CH3NCH2(g)", "times": "2", "rev-vdW-DF2": [1.5, 1.5, 1.5, 4.1, 5.9], "r²SCAN+rVV10": [1.66, 1.66, -0.2, 2.6, 4.6], "optB88-vdW": [1.52, 1.52, 1.3, 3.9, 5.7], "RPBE": [0.82, 0.82, 8.8, 10.0, 10.9], "log10_prefactor": 17.3}, {"step": "2 H* → H2*", "times": "7/2", "rev-vdW-DF2": [-0.04, 0.4, 9.3, 10.1, 10.7], "r²SCAN+rVV10": [-0.05, 0.37, 9.7, 10.4, 10.9], "optB88-vdW": [-0.09, 0.4, 9.4, 10.2, 10.7], "RPBE": [-0.01, 0.47, 8.7, 9.6, 10.2], "bonds_at_the_saddle": "H–H 1.59 Å", "log10_prefactor": 13.7}, {"step": "H2* → H2(g)", "times": "7/2", "rev-vdW-DF2": [0.58, 0.58, 9.0, 9.9, 10.6], "r²SCAN+rVV10": [0.73, 0.73, 7.4, 8.6, 9.5], "optB88-vdW": [0.52, 0.52, 9.7, 10.5, 11.1], "RPBE": [0.37, 0.37, 11.2, 11.7, 12.1], "log10_prefactor": 15.0}]}]}, "competing_reactions": {"fastest_steps_of_each_reactant_and_ligand": {"NiCp(NO)*": [{"step": "NiCp(NO)* → Ni(Cp)* + NO*", "values": "as above"}, {"step": "NiCp(NO)* + H* → Ni(NO)* + CpH*", "values": "as above"}, {"step": "NiCp(NO)* → Ni(cyclo[CCHCHCHCH])(NO)* + H*", "rev-vdW-DF2": [0.84, 1.07, 4.0, 5.7, 6.9], "r²SCAN+rVV10": [0.9, 1.05, 4.2, 5.9, 7.1], "optB88-vdW": [0.91, 1.21, 2.6, 4.5, 5.9], "RPBE": [0.86, 1.22, 2.5, 4.4, 5.8], "bonds_at_the_saddle": "C–H 1.90 Å", "log10_prefactor": 15.1}, {"step": "NiCp(NO)* → NiCp(NO)(g)", "rev-vdW-DF2": [2.93, 2.93, -13.4, -8.0, -4.2], "r²SCAN+rVV10": [3.27, 3.27, -16.9, -10.9, -6.7], "optB88-vdW": [2.87, 2.87, -12.7, -7.4, -3.8], "RPBE": [1.34, 1.34, 3.6, 6.1, 7.7], "log10_prefactor": 17.8}], "SiH3N(CH3)2*": [{"step": "SiH3N(CH3)2* → SiH2N(CH3)2* + H*", "values": "as above"}, {"step": "SiH3N(CH3)2* → N(CH3)2* + SiH3*", "rev-vdW-DF2": [-0.28, 0.89, 3.4, 5.1, 6.3], "r²SCAN+rVV10": [-0.41, 0.93, 3.0, 4.7, 6.0], "optB88-vdW": [-0.17, 0.89, 3.4, 5.1, 6.3], "RPBE": [-0.08, 1.05, 1.7, 3.7, 5.1], "bonds_at_the_saddle": "N–Si 2.17 Å", "log10_prefactor": 13.0}, {"step": "SiH3N(CH3)2* → SiH3N(CH3)2(g)", "rev-vdW-DF2": [2.26, 2.26, -4.7, -0.6, 2.3], "r²SCAN+rVV10": [2.56, 2.56, -7.9, -3.2, 0.0], "optB88-vdW": [2.16, 2.16, -3.6, 0.3, 3.0], "RPBE": [1.14, 1.14, 7.2, 9.2, 10.6], "log10_prefactor": 19.3}], "(Cp)*": [{"step": "(Cp)* → cyclo[CCHCHCHCH]* + H*", "values": "as above"}, {"step": "(Cp)* → CHCHCHCHCH*", "rev-vdW-DF2": [0.86, 1.07, 1.0, 2.9, 4.3], "r²SCAN+rVV10": [0.86, 1.11, 0.6, 2.6, 4.0], "optB88-vdW": [0.87, 1.1, 0.7, 2.7, 4.1], "RPBE": [0.92, 1.13, 0.4, 2.4, 3.9], "bonds_at_the_saddle": "C–C 2.09 Å", "log10_prefactor": 12.4}], "NO*": [{"step": "NO* → N* + O*", "rev-vdW-DF2": [-1.4, 1.03, 1.5, 3.3, 4.6], "r²SCAN+rVV10": [-1.7, 0.96, 2.2, 3.9, 5.1], "optB88-vdW": [-1.48, 1.02, 1.5, 3.3, 4.6], "RPBE": [-0.91, 1.37, -2.2, 0.3, 2.0], "bonds_at_the_saddle": "N–O 1.53 Å", "log10_prefactor": 12.3}, {"step": "NO* → NO(g)", "values": "as above"}]}, "the_precursor_alone": {"about": "One dose and purge of the precursor on the clean face at 400 °C, in rev-vdW-DF2's simulation.", "gases_given_off_less_taken_up_per_nm2": {"NiCp(NO)(g)": -6.5, "NO(g)": 6.3, "H2(g)": 2.7, "CpH(g)": 2.2, "N2(g)": 0.1, "C2H2(g)": 0.0059}, "left_on_each_nm2": {"cyclo[CCCHCHCH]*": 3.5, "Ni*": 3.3, "cyclo[CH(Si)CHCHCHCH]*": 0.51, "CHCHC*": 0.23, "C2*": 0.22, "O*": 0.2}, "one_of_its_routes": "NiCp(NO)(g) → Ni* + 2/3 CpH(g) + 1/3 cyclo[CCCHCHCH]* + NO(g)", "steps": [{"step": "NiCp(NO)(g) → NiCp(NO)*", "values": "as above"}, {"step": "NiCp(NO)* → Ni(Cp)* + NO*", "times": "1/3", "values": "as above"}, {"step": "Ni(Cp)* → Ni(cyclo[CCHCHCHCH])* + H*", "times": "1/3", "rev-vdW-DF2": [0.58, 0.79, 6.1, 7.2, 8.1], "r²SCAN+rVV10": [0.54, 0.74, 6.5, 7.6, 8.4], "optB88-vdW": [0.72, 0.96, 4.2, 5.8, 6.8], "RPBE": [0.68, 0.96, 4.2, 5.7, 6.8], "bonds_at_the_saddle": "C–H 1.91 Å", "log10_prefactor": 14.2}, {"step": "Ni(cyclo[CCHCHCHCH])* → Ni* + cyclo[CCHCHCHCH]*", "times": "1/3", "rev-vdW-DF2": [0.41, 0.71, 4.7, 6.1, 7.0], "r²SCAN+rVV10": [0.43, 0.78, 4.0, 5.4, 6.5], "optB88-vdW": [0.34, 0.64, 5.4, 6.7, 7.5], "RPBE": [0.25, 0.64, 5.5, 6.7, 7.6], "bonds_at_the_saddle": "Ni–C 3.31 Å", "log10_prefactor": 12.3}, {"step": "cyclo[CCHCHCHCH]* → cyclo[CCCHCHCH]* + H*", "times": "1/3", "values": "as above"}, {"step": "NiCp(NO)* + H* → Ni(NO)* + CpH*", "times": "2/3", "values": "as above"}, {"step": "CpH* → CpH(g)", "times": "2/3", "values": "as above"}, {"step": "Ni(NO)* → Ni* + NO*", "times": "2/3", "values": "as above"}, {"step": "NO* → NO(g)", "values": "as above"}]}, "by_thermodynamics": {"about": "Each reactant's most favourable overall reaction by itself or with the film, whatever its rate, among the calculated solids and this network's gases, by rev-vdW-DF2's free energy at 300 °C.", "NiCp(NO)": {"reaction": "29/4 Ni2Si(s) + NiCp(NO)(g) → 1/2 Ni31Si12(s) + 1/4 Si3N4(s) + 1/2 SiO2(s) + 15/4 C(s) + 5/4 CH4(g)", "electronic energy, and free energy at 200, 300 and 400 °C with each gas at 1 bar, in eV": {"rev-vdW-DF2": [-7.29, -7.07, -7.02, -6.96], "r²SCAN+rVV10": [-7.96, -7.74, -7.69, -7.63], "optB88-vdW": [-7.83, -7.61, -7.56, -7.5], "RPBE": [-5.77, -5.54, -5.49, -5.44]}, "agreement": "The functionals agree on the sign at 300 °C, where they differ by up to 2.20 eV, or 32% of its mean size."}, "SiH3N(CH3)2": {"reaction": "SiH3N(CH3)2(g) → 1/4 Si3N4(s) + 1/4 SiC(s) + H2(g) + 7/4 CH4(g)", "electronic energy, and free energy at 200, 300 and 400 °C with each gas at 1 bar, in eV": {"rev-vdW-DF2": [-2.97, -3.84, -4.0, -4.16], "r²SCAN+rVV10": [-3.24, -4.11, -4.27, -4.43], "optB88-vdW": [-3.0, -3.87, -4.04, -4.19], "RPBE": [-2.63, -3.5, -3.66, -3.82]}, "agreement": "The functionals agree on the sign at 300 °C, where they differ by up to 0.61 eV, or 15% of its mean size."}}, "decomposition_in_the_gas": {"method": "Single points in Gaussian bases in our DFT code, on PBE0-D3(BJ) structures, for the single steps that a search with the learned potential OrbMol-v2 found likeliest. Saddles have transition-state theory's rates, and bonds that break without one a ceiling, from rejoining at every collision. The rates are for 10 Pa of the vapour in 100 Pa of N2, and are forward ones alone, so less is lost where the products rejoin. Surfaces, chains and routes of several steps aren't counted, and can be far faster. Against 5 measured rates of silanes' and aluminium alkyls' eliminations at high pressure, the rates were off by a mean factor of 18.1 in ωB97M-V, 19.8 in PBE0-D3(BJ) and 86.0 in r²SCAN-D4. As free-energy barriers, in ωB97M-V, 8 differences between them of over 0.2 eV (0.68 on average) were 29% off, and 100% had the right sign. So ωB97M-V missed our pass mark (tenfold, with differences under 50% off and 85% right in sign). No transition metal's rate was checked, nor the slowing at low pressure. These rates aren't in the simulation.", "NiCp(NO)": {"fastest_at_400_°C": "NiCp(NO) → NiCp + NO", "doubts": ["Some of these results are doubtful; see the notes after them."], "log10 of a ceiling on the calculated channels' forward rate per second at 200, 300 and 400 °C": {"ωB97M-V": [-5.5, -1.3, 1.3], "PBE0-D3(BJ)": [-10.2, -5.0, -1.4], "r²SCAN-D4": [-22.2, -14.8, -9.7], "ωB97M(2)": [-17.9, -11.3, -6.7], "CCSD(T)": [-17.3, -10.8, -6.3]}, "notes_on_the_results": {"doubts": ["ωB97M-V's energy of NiCp(NO) → NiCp + NO is 108 kJ/mol below CCSD(T)'s 351 (both electronic), so the main value is unsure."]}}, "SiH3N(CH3)2": {"fastest_at_400_°C": "SiH3N(CH3)2 → SiHN(CH3)2 + H2", "log10 of the calculated channels' forward rate per second at 200, 300 and 400 °C": {"ωB97M-V": [-14.8, -9.8, -6.3], "PBE0-D3(BJ)": [-13.4, -8.7, -5.3], "r²SCAN-D4": [-12.9, -8.3, -4.9], "ωB97M(2)": [-15.8, -10.6, -7.0], "CCSD(T)": [-15.0, -10.0, -6.5]}}}}, "simulated_growth": {"about": "Simulated every 25 °C. Growth is the metal's atoms a nm² in the last cycle, and counts from 0.15. It's unlimited, as in chemical vapour deposition, if it's over 30 or if a dose of the precursor by itself still deposits over a quarter as much after 200 to 1,900 s of it, on the shared steps, which lack any traps or routes that this cycle's add. That deposit may then still be changing, by tenfold or more. What one reactant deposits otherwise is named at about that share, and etching is a net loss of the metal. Such rates assume an endless supply of gas. Self-limited growth needn't be saturated, since the cycle may clear the residues that stop a reactant by itself. A window is where growth is self-limited, the metal's share of the deposit is within 9 at.% of the film's, the precursor doesn't go on depositing with its residues, and no foreign solid is named. One is named only if it's favoured at the end of every dose (in unlimited growth, of the precursor's), among the elements and the incomplete set of compounds, nearly all binary, that were calculated. The face also has to hold over one atom a nm² of each of its foreign elements, even if only in whole ligands, so a solid may be favoured within a window too. Of several, the one that gains most for each of its atoms is named, though another may be more stable. Wherever growth passed those tests as self-limited, up to five cycles were also run with the precursor's dose 100 times as long, and likewise with that of any co-reactant with Al or Zn. The precursor's part of a deposit is its metal, and that co-reactant's is all the rest. Unless that part was then under 4.5 atoms a nm², or under 7.5 times the usual growth, whole runs followed with the dose 10 and 100 times as long, and one that swings gives its mean. A rise from one length to the next is steep if each usual dose's length adds over 0.15 atoms a nm², and over a quarter of the usual growth. Growth doesn't count as self-limited where that part passes 45 atoms a nm² (80 for the precursor on a metal, with a co-reactant of Si or B, or with one of Al or Zn where the precursor alone deposits under 0.15) with or after a steep rise, even if it then levels off. Where the hundredfold dose gave under 45, but over 13.5 and over 22.5 times the usual growth, a dose 1,000 times as long was run too, which counts only if its own rise is steep. All those runs start from the clean face, which a longer dose can poison sooner, so a rise can be missed. The amounts are given up to 400 °C, and not for the further runs. All four functionals put every checked deposition from a halide, a carbonyl or RuO4 too far uphill, by about half of its enthalpy's mean size, so a lack of growth, or etching, may be false even where they agree.", "doubt": "As the precursor lands, a ligand already lets go of much of its hold on the metal, so its binding includes that, and its first barriers aren't those of the whole molecule. Whether a search finds such a form is partly chance, and can make similar precursors' binding differ by over 2 eV. The precursor's carbon has no sink in the model's main runs, so any that stays shuts the face, and limits the growth by assumption. A lack of deposition by the precursor alone, or a window's upper end, is therefore no sign that it's stable. In the other limit, if its carbon can also become graphite with no barrier, which may be too easy, the precursor alone first goes on depositing at 475 °C in rev-vdW-DF2. Only bare C atoms and chains become graphite, so any other fragments can jam the face, and delay that by over 100 K. Near or below the simulated amounts of Si*, DFT's layers rebuild the face or react, so their saturation is unsure, and a real face may go on reacting.", "rev-vdW-DF2": {"outcomes": {"50 to 125 °C": "no growth of Ni2Si, with solid Si3N4 favoured", "150 to 175 °C": "self-limited growth, off the film's composition, with solid C favoured", "200 to 250 °C": "no growth of Ni2Si, with solid C favoured", "275 to 350 °C": "no growth of Ni2Si, with solid SiO2 favoured", "375 °C": "no growth of Ni2Si, with solid SiC favoured", "400 to 450 °C": "no growth of Ni2Si, with solid C favoured", "475 to 650 °C": "self-limited growth, off the film's composition, with solid C favoured"}, "°C": [100, 150, 200, 250, 300, 350, 400], "Ni in a cycle": [0, 0.25, 0, 0, 0, 0, 0], "Si in a cycle": [0, 0.5, 0, 0, 0, 0, 0], "Ni from the precursor alone, with no sink for its carbon": [0.015, 0.015, 0, 0, 0, 0, 0], "Ni from the precursor alone, if its residues can form solids, and its carbon graphite, with no barrier": [0.015, 0.015, 0, 0, 0, 0, 0.02], "still_changing_in_the_last_cycle": "150 to 175 °C", "earlier_cycles_that_did_grow_where_the_last_doesn't,_if_ten_or_more": {"200 °C": 17}, "C left in broken ligands by its first dose": [0.98, 4.1, 9.4, 19, 20, 22, 21], "at_125_°C_where_the_cycles_give_no_growth": {"left_on_each_nm2": {"Si*": 15, "CHNC*": 3.8, "CHCHC*": 0.61, "O*": 0.52}, "most_limiting_step": "NiCp(NO)* + H* → Ni(NO)* + CpH*, in the dose and purge of NiCp(NO). Its barrier on the bare face is 0.57 eV. Made ten times faster both ways, it raises the growth a few cycles later from 0.012 to 0.96, the most of 17 tried that pile up no residue. Over the last 20 of 200 more cycles the mean growth is 0.12 with that haste, and 0.01 without."}}, "r²SCAN+rVV10": {"outcomes": {"50 to 125 °C": "no growth of Ni2Si, with solid Si3N4 favoured", "150 to 425 °C": "no growth of Ni2Si, with solid SiO2 favoured", "450 °C": "no growth of Ni2Si, with solid C favoured", "475 to 650 °C": "self-limited growth, off the film's composition, with solid C favoured"}, "°C": [100, 150, 200, 250, 300, 350, 400], "Ni in a cycle": [0, 0.053, 0, 0, 0, 0, 0], "Si in a cycle": [0.0065, 0.11, 0, 0, 0, 0, 0], "Ni from the precursor alone, with no sink for its carbon": [0.0093, 0.027, 0, 0, 0, 0, 0], "Ni from the precursor alone, if its residues can form solids, and its carbon graphite, with no barrier": [0.0093, 0.027, 0, 0, 0, 0, 0.0099], "still_changing_in_the_last_cycle": "450 °C", "earlier_cycles_that_did_grow_where_the_last_doesn't,_if_ten_or_more": {"175 °C": 12, "200 °C": 12}, "C left in broken ligands by its first dose": [0.25, 1.7, 10, 19, 20, 20, 20], "at_400_°C_where_the_cycles_give_no_growth": {"left_on_each_nm2": {"Si*": 15, "CHCHC*": 2.3, "O*": 2.1, "cyclo[CCCHCHCH]*": 1.5}}}, "optB88-vdW": {"outcomes": {"50 to 125 °C": "no growth of Ni2Si, with solid Si3N4 favoured", "150 °C": "no growth of Ni2Si, with solid C favoured", "175 to 375 °C": "no growth of Ni2Si, with solid SiO2 favoured", "400 °C": "no growth of Ni2Si, with solid SiC favoured", "425 to 500 °C": "no growth of Ni2Si, with solid C favoured", "525 to 650 °C": "self-limited growth, off the film's composition, with solid C favoured"}, "°C": [100, 150, 200, 250, 300, 350, 400], "Ni in a cycle": [0, 0.0056, 0, 0, 0, 0, 0], "Si in a cycle": [0.006, 0.011, 0, 0, 0, 0, 0], "Ni from the precursor alone, with no sink for its carbon": [0, 0.025, 0, 0, 0, 0, 0], "Ni from the precursor alone, if its residues can form solids, and its carbon graphite, with no barrier": [0, 0.025, 0, 0, 0, 0, 0.017], "still_changing_in_the_last_cycle": "50 and 125 to 150 °C", "earlier_cycles_that_did_grow_where_the_last_doesn't,_if_ten_or_more": {"50 °C": 22}, "C left in broken ligands by its first dose": [1.8, 4.6, 6.3, 18, 22, 21, 21], "at_400_°C_where_the_cycles_give_no_growth": {"left_on_each_nm2": {"Si*": 15, "cyclo[CCCHCHCH]*": 2.4, "CHCHC*": 1.2, "O*": 0.97}, "most_limiting_step": "None was found within a few cycles, but making CHC* + H* → C2H2* ten times faster both ways helps later. Over the last 20 of 200 more cycles the mean growth is 0.0052 with that haste, and 0.0012 without. No other step was followed so long."}}, "RPBE": {"outcomes": {"50 to 75 °C": "no growth of Ni2Si, with solid Si3N4 favoured", "100 to 650 °C": "no growth of Ni2Si, with solid C favoured"}, "°C": [100, 150, 200, 250, 300, 350, 400], "Ni in a cycle": [0.0052, 0, 0, 0, 0, 0, 0], "Si in a cycle": [0.01, 0.0069, 0, 0, 0, 0, 0], "Ni from the precursor alone, with no sink for its carbon": [0, 0, 0, 0, 0, 0, 0], "Ni from the precursor alone, if its residues can form solids, and its carbon graphite, with no barrier": [0, 0, 0, 0, 0, 0.0056, 0], "still_changing_in_the_last_cycle": "100 and 475 °C", "C left in broken ligands by its first dose": [1.3, 5.0, 7.8, 10, 11, 11, 11], "at_400_°C_where_the_cycles_give_no_growth": {"left_on_each_nm2": {"Si*": 15, "C2*": 2.1, "CHCHC*": 2.0, "cyclo[CCCHCHCH]*": 0.82}, "most_limiting_step": "CHC* + H* → C2H2*, in the dose and purge of SiH3N(CH3)2. Its barrier on the bare face is 0.65 eV. Made ten times faster both ways, it raises the growth a few cycles later from 0.0015 to 0.0029, the most of 2 tried that pile up no residue. Over the last 20 of 200 more cycles the mean growth is 0.005 with that haste, and 0.00051 without."}}, "rev-vdW-DF2, if every adsorbate crowds every other": {"50 °C": "no growth of Ni2Si, with solid Si3N4 favoured", "75 °C": "no growth of Ni2Si, with solid Si3N4 favoured; a dose converts or removes nearly all of the main solid within reach, so the amounts may depend on that assumed depth", "100 to 500 °C": "no growth of Ni2Si", "525 to 650 °C": "no growth of Ni2Si; the precursor by itself deposits more if its residues can form Ni3C (which is unstable to its elements at 300 °C, and so stands for an impure film)"}}, "one_simulated_cycle": {"about": "Cycle 100 of rev-vdW-DF2's simulation at 175 °C, on each nm². Only the largest amounts are given.", "doses": [{"dose": "NiCp(NO)", "gases_given_off_less_taken_up": {"NiCp(NO)(g)": -0.47, "NO(g)": 0.47, "CpH(g)": 0.12, "H2(g)": 0.11, "HCN(g)": 0.0082}, "left_after_its_purge": {"Si*": 14, "CHCHC*": 2.6, "cyclo[CCCHCHCH]*": 1.7, "O*": 0.35, "CHNC*": 0.25, "cyclo[CH(Si)CHCHCHCH]*": 0.17}, "change_in_solids": {"NiSi2(s)": 0.46}}, {"dose": "SiH3N(CH3)2", "gases_given_off_less_taken_up": {"H2(g)": 1.6, "SiH3N(CH3)2(g)": -0.93, "CH3NCH2(g)": 0.9, "CpH(g)": 0.34, "HCN(g)": 0.02}, "left_after_its_purge": {"Si*": 15, "CHCHC*": 2.6, "cyclo[CCCHCHCH]*": 1.5, "O*": 0.35, "CHNC*": 0.26}, "change_in_solids": {}}], "atoms_still_piling_up_in_each_cycle": {"C": 0.011, "H": 0.0078}}, "simulated_window_up_to_400_°C": {"rev-vdW-DF2": "none", "r²SCAN+rVV10": "none", "optB88-vdW": "none", "RPBE": "none", "agreement": "No functional has one.", "rev-vdW-DF2, if every adsorbate crowds every other": "none", "self-limited growth, without the window's other conditions": {"rev-vdW-DF2": "150 to 175 °C", "r²SCAN+rVV10": "none", "optB88-vdW": "none", "RPBE": "none"}}}